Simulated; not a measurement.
{"formula": "Sc3Zr3RhTe2", "space_group": "P-62m", "property": "plasma frequency and Fermi velocity", "method": {"name": "r²SCAN", "program": "The DFT code and BoltzTraP2 26.3.1", "known_error": "In our tests on 28 metals, its plasma frequencies missed the measured ones by 13% in the median and were mostly too high, most of all in the magnets Fe and FeSn, at 1.7 and 2.6 times the measured."}, "notes": ["BoltzTraP2 interpolated the bands from 247 irreducible k-points. The sums over the Fermi surface are at 300 K, without spin–orbit coupling. The plasma frequency is Drude's, unscreened. All electrons are taken to have one mean free path λ, which isn't calculated. Correlations that make electrons heavier are left out."], "values": {"plasma_frequency_eV": 2.9, "rms_fermi_velocity_1e5_m_per_s": 3.28, "resistivity_times_mean_free_path_1e-16_ohm_m2": 19.7, "lowest_plasma_frequency_eV": 1.76, "highest_plasma_frequency_eV": 4.37, "resistivity_times_mean_free_path_along_best_axis_1e-16_ohm_m2": 8.84, "resistivity_times_mean_free_path_along_worst_axis_1e-16_ohm_m2": 50.8}, "structure": {"cell": {"a": 7.876, "c": 3.687}, "sites": [["Sc", "3f", 0.3998, 0, 0], ["Zr", "3g", 0.7544, 0, 0.5], ["Rh", "1a", 0, 0, 0], ["Te", "2d", "1/3", "2/3", 0.5]], "relaxed_in": "r²SCAN", "starting_structure": "a calculated one from the Open Quantum Materials Database"}, "ground_state": {"method": "r²SCAN", "program": "dft", "energy_above_hull_meV_per_atom": 34, "magnetic_order": "none"}, "notes_on_the_results": {"notes": ["The plasma frequency is 1.76 eV in the ab plane and 4.37 along c, with a root mean square of 2.90. On their own k-mesh, these sums have 0.66 states per eV and atom at the Fermi level.", "The resistivity times λ is 50.8 × 10⁻¹⁶ Ω m² in the ab plane and 8.84 along c, with a harmonic mean of 19.7."]}, "run_times": {"this_property": ["r²SCAN single point with band energies (9 atoms, 275 k-points, bands at 49 k-points): 25 s on 4 vCPUs (AMD EPYC).", "r²SCAN single point with band energies, 4 runs (9 atoms, 275 k-points): from 13 s (bands at 120 k-points) to 23 s (bands at 320 k-points) on 16 vCPUs (AMD EPYC), summing to 71 s.", "BoltzTraP2, band interpolation and Boltzmann transport, 3 runs (9 atoms, 7 bands): from 3 s (49 irreducible k-points) to 5 s (247 irreducible k-points) on 4 vCPUs (AMD EPYC), summing to 11 s.", "Together these used 21 vCPU-minutes."]}}